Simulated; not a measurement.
{"formula": "BaLa2IrO6(O2)", "space_group": "P2/m", "property": "magnetic ground state among collinear orders", "method": {"name": "r²SCAN", "program": "dft", "known_error": "On insulators without a U in our tests, it told rightly whether a magnet has a net moment or is an antiferromagnet in 124 of 135, missed measured ordered moments by 0.4 μB on average, and gave an order to 9 of 22 that really have none. Its competing phases and elements may have used any of our builds. Put on one zero, their energies agreed within 0.13 meV per atom in nine of ten, but about one magnetic run in fifty ended in another state."}, "notes": ["The moments are spins alone, and a site's is that within a sphere whose radius is about 0.4 of its atom's shortest bond. That holds only a third to three quarters of a 4d or 5d ion's spin.", "A label such as O1 counts that element's sites, in the structure's order.", "The values with spin–orbit coupling rest on a further run, with no atom moved and the spins started along c. All the others leave it out.", "With spin–orbit coupling a gap in r²SCAN is usually too narrow, so it needn't be nearer the real one than the gap without.", "The magnetic orders were compared without spin–orbit coupling, which is strong on Ir, and can change which is lowest."], "caution": "Some of these results are doubtful; see the notes after them.", "values": {"magnetic_order": "antiferromagnetic", "kind_of_order_is_decided_in_this_method": true, "net_moment_μB_per_formula_unit": 0.0, "site_moments_μB": {"Ir": [1.06, -1.06], "O1": [0.2, -0.2], "O3": [0.15, -0.15]}, "with_spin_orbit": {"sizes_of_spin_moments_μB": {"Ir": 1.0, "O": {"from": 0.0, "to": 0.19}}}, "without_it_on_the_same_k_points": {"sizes_of_spin_moments_μB": {"Ir": 1.06, "O": {"from": 0.0, "to": 0.2}}}, "list_of_orders": [{"order": "the ground state's order (spins opposed in all of the Ir–Ir pairs at 4.39 Å, all at 5.44 Å, none at 7.21 Å and all at 7.25 Å)", "energy_meV_per_magnetic_atom": -63}, {"order": "spins opposed in all of the Ir–Ir pairs at 4.39 Å, all at 5.44 Å, all at 7.21 Å and none at 7.25 Å", "energy_meV_per_magnetic_atom": -60}, {"order": "spins opposed in all of the Ir–Ir pairs at 4.39 Å, none at 5.44 Å, none at 7.21 Å and all at 7.25 Å", "energy_meV_per_magnetic_atom": -40}, {"order": "spins opposed in all of the Ir–Ir pairs at 4.39 Å, none at 5.44 Å, all at 7.21 Å and none at 7.25 Å", "energy_meV_per_magnetic_atom": -37}, {"order": "parallel spins", "energy_meV_per_magnetic_atom": 0}]}, "structure": {"cell": {"a": 4.39, "b": 5.42, "c": 7.226, "beta": 107.24}, "sites": [["Ba", "1a", 0, 0, 0], ["La", "2n", 0.3352, 0.5, 0.7004], ["Ir", "1g", 0.5, 0, 0.5], ["O", "2m", 0.3911, 0, 0.742], ["O", "2n", 0.167, 0.5, 0.001], ["O", "4o", 0.2081, 0.2632, 0.3864]], "relaxed_in": "r²SCAN", "starting_structure": "a calculated one from the Alexandria database"}, "ground_state": {"method": "r²SCAN", "program": "dft", "energy_above_hull_meV_per_atom": 44}, "notes_on_the_results": {"notes": ["By their coarse meshes of k-points, the list's energies can be several meV off.", "Spins are opposed in all of the Ir–Ir pairs at 4.39 Å and in all at 5.42 Å. The spins form alternating (110) layers, 3.3 Å apart.", "This is the lowest state found from nine collinear starts. The list's distances and energies, per Ir, are from rougher runs with fewer k-points, on the structure relaxed from parallel spins. With the two compared states relaxed and with the full k-points, this state lies 65 meV per Ir below parallel spins. The list leaves out further states, from −32 up.", "Without a U, the gap in r²SCAN of a compound with moments on an open d shell can be several times too narrow."]}}